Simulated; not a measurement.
{"formula": "Ca4GeN4", "space_group": "P2_1/c", "property": "point defect", "of": {"defect": "Ni on Ge's site"}, "method": {"name": "HSE06 supercell at one k-point, with the atoms held where r²SCAN left them after a search in PBEsol, and corrected for its size, with a higher spin's energy counted from its closed shell's by a second code", "program": "VASP 6.6.1, with our DFT code for the band gap and the permittivities, our DFT code for the energy of a higher spin against its closed shell, and pydefect 0.10.1 for the correction", "known_error": "Twelve levels of V to Ni in five semiconductors, none an oxide or halide, lay 0.2 eV too near the valence band on average and up to 0.75. None of those checks against measurement had a state whose energy was counted from its closed shell's by a second code, as one is here."}, "notes": ["Charges from +4 to −4 were calculated, in a supercell of 72 atoms whose images lie 11.0 Å apart. There, at one mean-value k-point, away from Γ, VASP relaxed 46 defect structures with PBEsol, and then, with r²SCAN, the best at each charge that the defect held. A relaxation stops, often at its first step in the second functional, once it is predicted to gain under 4 meV more in the first or 8 meV in the second, and that gain is counted. One that runs out of steps may have up to 50 meV left. The size correction (after Kumagai and Oba) uses a static permittivity of 13.9 to 17.0 by axis.", "Only the nearest neighbours are listed, so longer bonds may be left out.", "The remaining notes are on the crystal's structure and ground state.", "The gap in r²SCAN is typically 20 to 30% too narrow, by our tests."], "caution": "Some of these results are doubtful; see the notes after them.", "values": {"host_band_gap_eV": 2.46, "stable_charges": [3, 2, 0, -1, -2], "transition_levels": [{"charges": "+3/+2", "above_valence_band_eV": 0.31, "below_conduction_band_eV": 2.14}, {"charges": "+2/0", "above_valence_band_eV": 1.08, "below_conduction_band_eV": 1.37}, {"charges": "0/-1", "above_valence_band_eV": 1.27, "below_conduction_band_eV": 1.19}, {"charges": "-1/-2", "above_valence_band_eV": 2.2, "below_conduction_band_eV": 0.25}]}, "structure": {"cell": {"a": 9.232, "b": 6.027, "c": 11.107, "beta": 116.35}, "sites": [["Ca", "4e", 0.0476, 0.0766, 0.3793], ["Ca", "4e", 0.155, 0.0837, 0.1547], ["Ca", "4e", 0.3533, 0.656, 0.2303], ["Ca", "4e", 0.4222, 0.2443, 0.4557], ["Ge", "4e", 0.2304, 0.6405, 0.4473], ["N", "4e", 0.0884, 0.7466, 0.5144], ["N", "4e", 0.1643, 0.0846, 0.8135], ["N", "4e", 0.3024, 0.612, 0.8839], ["N", "4e", 0.4036, 0.5188, 0.6096]], "relaxed_in": "r²SCAN", "starting_structure": "a measured one from the Crystallography Open Database"}, "ground_state": {"method": "r²SCAN", "program": "our DFT code", "energy_above_hull_meV_per_atom": 0, "magnetic_order": "none"}, "notes_on_the_results": {"notes": ["VASP then ran HSE06 on seven of the defect's structures and on the perfect cell, with the atoms held. Those are the states that were stable in r²SCAN or might become so, with any other spin that lay lowest in PBEsol but that neither of the two could hold, and the hybrid hasn't tested any other charge. The valence-band top is the perfect cell's highest level, moved by r²SCAN's step from its k-point to the true top, and the gap of 2.5 eV is HSE06's by our DFT code.", "As the Fermi level rises through the gap, the defect's charge goes from +3 to +2, then 0, then −1, then −2. (+3/+2) lies 0.31 eV above the valence-band top and 2.14 eV below the conduction-band bottom. (+2/0) lies 1.08 eV above the valence-band top and 1.37 eV below the conduction-band bottom. It takes more than one electron at once (negative U), and there the charge +1 lies 0.35 eV higher. (0/−1) lies 1.27 eV above the valence-band top and 1.19 eV below the conduction-band bottom. (−1/−2) lies 2.20 eV above the valence-band top and 0.25 eV below the conduction-band bottom.", "At a charge of −2, with two unpaired electrons and 83% of the atoms' spin on one Ni, it has 4 N at 1.99 to 2.11 Å, where Ge had 4 N at 1.88 to 1.95 Å. At a charge of −1, with three unpaired electrons and 66% of the atoms' spin on one Ni, it has 4 N at 1.92 to 2.07 Å, where Ge had 4 N at 1.88 to 1.95 Å. At a charge of 0, with two unpaired electrons and 67% of the atoms' spin on one Ni, it has 4 N at 1.87 to 1.96 Å, where Ge had 4 N at 1.88 to 1.95 Å. At a charge of +2, with two unpaired electrons and 50% of the atoms' spin on one Ni, it has 4 N at 1.78 to 2.07 Å, where Ge had 4 N at 1.88 to 1.95 Å, and one N atom has moved 1.6 Å off its site, and two N have formed a bond of 1.28 Å. At a charge of +3, with one unpaired electron and 77% of the atoms' spin on one Ni and two N, it has 4 N at 1.72 to 1.94 Å, where Ge had 4 N at 1.88 to 1.95 Å, and one N atom has moved 1.5 Å off its site, and two N have formed a bond of 1.29 Å.", "Where a closed shell's last filled and first empty orbitals lay close in energy and were at least partly localised, our DFT code relaxed it in r²SCAN both without spin and as a triplet. For the charge of +4, where they lay 0.14 eV apart, the triplet was then relaxed in VASP too, and there it lies 0.14 eV lower than the closed shell, and so takes its place. So the spin at +4 is unsure in r²SCAN. The same test on that triplet gave a quintet, which lies 0.19 eV higher than the triplet. So the spin at +4 is unsure in r²SCAN. For the charge of +2, where they lay 0.56 eV apart, the triplet was then relaxed in VASP too, and there it lies 0.03 eV lower than the closed shell, and so takes its place. So the spin at +2 is unsure in r²SCAN. Our DFT code then ran HSE06 on both spins, each held at its own structure in r²SCAN. The higher spin's energy is VASP's for the closed shell plus our DFT code's difference, and its atoms' spins are our DFT code's, by Hirshfeld's partition. In HSE06 the triplet at +4 is 0.19 eV lower than the closed shell. In HSE06 the quintet at +4 is 0.35 eV lower than the closed shell, and takes its place. In HSE06 the triplet at +2 is 0.26 eV lower than the closed shell, and takes its place. No state with opposed spins and no net moment was sought.", "At a charge of +3, HSE06 leaves a force of 1.2 eV/Å, net of any in the perfect cell, on an atom, so that state might gain up to some tenths of an eV by relaxing.", "Where Ni has a partly filled d or f shell, its levels are less sure, since its structures and spins come from semilocal functionals, and a hybrid too can misplace such a shell. That near the conduction-band bottom, and at so high a charge, (−1/−2) may not lie in the gap at all, given the error of the correction for the cell's size.", "HSE06 often makes so wide a gap too narrow, by a few tenths of an eV or, in the widest, by over 2 eV, so levels may lie further from one edge or both than is given, and one just inside the true gap may be missed."]}, "run_times": {"this_property": ["Our DFT code, r²SCAN single point (36 atoms, 16 k-points): 25 s on 4 vCPUs (Intel Xeon 6975P-C).", "Our DFT code, HSE06 single point (36 atoms, 16 k-points): 2.5 min on 32 vCPUs (Intel Xeon).", "Our DFT code, r²SCAN single point with band energies (36 atoms, 50 k-points, bands at 4 k-points): 47 s on 4 vCPUs (Intel Xeon 6975P-C).", "Our DFT code, r²SCAN DFPT Γ-point phonons, permittivity and Born charges with their ground state (36 atoms, 36 k-points, further k-points of its own for the field's response): 10 s on one H100 GPU.", "pydefect, finite-size charge corrections, 69 runs: 2 to 4 s each on 4 vCPUs, summing to 3.0 min.", "Our DFT code, r²SCAN relaxation of a supercell's atoms, to compare its spins, 6 runs (72 atoms, 1 k-point): from 82 s (2 steps) to 11 min (spin-polarised, 10 steps) on 4 vCPUs (Intel Xeon), summing to 32 min.", "Our DFT code, HSE06 single point of a supercell, to compare its spins, 5 runs (72 atoms, 1 k-point): from 6.9 min to 32 min (spin-polarised) on 4 vCPUs (Intel Xeon), summing to 86 min.", "Its runs, timed or not, include those on the perfect crystal, and the semilocal search for the defect's structures."]}}